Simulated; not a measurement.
{"formula": "La3Ni2Si3", "space_group": "Cmcm", "property": "Bader charges", "method": {"name": "r²SCAN, with Bader's analysis of the density", "program": "our DFT code", "known_error": "In our tests on over 100 crystals, our DFT code's and VASP's mean charges of an element differed by 0.01 e in the median, and by about 0.3 e at most, in perchlorates, where our DFT code's match a calculation with all the electrons."}, "notes": ["Sites are numbered by element in the order of the structure's list, and are given only where an element's atoms differ by 0.05 e or more.", "A Bader charge is not an oxidation state: in a salt it's usually smaller, and in an alloy it also counts how the atoms share the space.", "Our own script averages the atoms' charges, and gives any maximum of the density on a bond between two like atoms of a non-metal or metalloid to those atoms.", "Electrons between the atoms, as in an electride, count as an atom's unless the density has a maximum there."], "caution": "The crystal's structure or ground state is in some doubt; see the notes after the results.", "structure": {"cell": {"a": 4.073, "b": 11.52, "c": 14.428}, "sites": [["La", "4c", 0, 0.1391, 0.25], ["La", "8f", 0, 0.4309, 0.1019], ["Ni", "8f", 0, 0.2724, 0.605], ["Si", "4c", 0, 0.8363, 0.25], ["Si", "8f", 0, 0.1734, 0.0389]], "relaxed_in": "r²SCAN", "starting_structure": "a calculated one from the Alexandria database"}, "values": {"mean_charges_e": {"La": 1.33, "Ni": -0.84, "Si": -0.77}, "charges_of_unlike_sites_e": {"Si1": -1.24, "Si2": -0.54}, "mean_basin_volumes_Å3": {"La": 23.3, "Ni": 16.6, "Si": 22.0}}, "ground_state": {"method": "r²SCAN", "program": "our DFT code", "energy_above_hull_meV_per_atom": 53, "magnetic_order": "none"}, "notes_on_the_results": {"notes": ["The remaining notes are on the crystal's structure and ground state.", "Another structure of this formula, one from Alexandria in space group Cmcm too but with its atoms arranged differently, lies 21 meV per atom below the crystal."]}, "run_times": {"this_property": ["Our DFT code, r²SCAN single point with Bader charges (16 atoms, 288 k-points): 29 s on 16 vCPUs (Intel Xeon)."]}}